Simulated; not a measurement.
{"formula": "Cu3AgAu4", "space_group": "Pmma", "property": "electric field gradients and quadrupole couplings", "method": {"name": "r²SCAN", "program": "dft", "known_error": "These runs use's own PAW data, which differ from the ground state's."}, "notes": ["The gradients are for atoms at rest. Vzz is the tensor's principal value of largest size. A coupling is the size of eQVzz/h, for the isotope's tabulated quadrupole moment Q (Stone, IAEA, INDC(NDS)-0833, 2021). A site's number counts its element's sites in the structure's order.", "Spin–orbit coupling is left out, which can move the gradients at and beside Au. In our tests it moved some heavy elements' by next to nothing, and Bi's in Bi₂Se₃ by over half."], "caution": "Some of these results are doubtful; see the notes after them.", "values": {"sites": {"Cu1": {"Vzz_1e21_V_per_m2": -0.92, "asymmetry": 0.39, "isotope": "63Cu", "quadrupole_coupling_size_MHz": 4.87, "highest_NQR_line_MHz": 2.5}, "Cu2": {"Vzz_1e21_V_per_m2": 0.81, "asymmetry": 0.62, "isotope": "63Cu", "quadrupole_coupling_size_MHz": 4.3, "highest_NQR_line_MHz": 2.28}, "Cu3": {"Vzz_1e21_V_per_m2": 0.53, "asymmetry": 0.46, "isotope": "63Cu", "quadrupole_coupling_size_MHz": 2.83, "highest_NQR_line_MHz": 1.47}, "Ag": {"Vzz_1e21_V_per_m2": -2.2, "asymmetry": 0.35}, "Au1": {"Vzz_1e21_V_per_m2": 6.5, "asymmetry": 0.41, "Vzz_axis": "at 51° to its shortest bond (to Cu)", "isotope": "197Au", "quadrupole_coupling_size_MHz": 85.9, "highest_NQR_line_MHz": 44.2}, "Au2": {"Vzz_1e21_V_per_m2": -4.33, "asymmetry": 0.89, "Vzz_axis": "towards a neighbouring Au", "isotope": "197Au", "quadrupole_coupling_size_MHz": 57.3, "highest_NQR_line_MHz": 32.3}}}, "structure": {"cell": {"a": 9.146, "b": 5.708, "c": 4.696}, "sites": [["Cu", "2a", 0, 0, 0], ["Cu", "2e", 0.25, 0, 0.3696], ["Cu", "2f", 0.25, 0.5, 0.3803], ["Ag", "2b", 0, 0.5, 0], ["Au", "4h", 0, 0.2426, 0.5], ["Au", "4k", 0.25, 0.243, 0.8793]], "relaxed_in": "r²SCAN", "starting_structure": "a calculated one from the Alexandria database"}, "ground_state": {"method": "r²SCAN", "program": "dft", "energy_above_hull_meV_per_atom": 39, "magnetic_order": "none"}, "notes_on_the_results": {"notes": ["At Au1, a coarser mesh of k-points changes the gradient by 8%.", "At Au2, a coarser mesh of k-points changes the gradient by 11%.", "By Löwdin's projections in the DFT code, Au1's d orbitals hold 9.77 electrons, and dxy + dx²−y² − (dxz + dyz)/2 − dz² is −0.01, with z along the axis of Vzz; Au2's d orbitals hold 9.77 electrons, and dxy + dx²−y² − (dxz + dyz)/2 − dz² is +0.01, with z along the axis of Vzz. These counts move charge from anions to cations, so they compare only between sites with like neighbours, and to about 0.03 electron. A positive imbalance makes Vzz more positive, but uneven p orbitals, which aren't counted, often outweigh it.", "The gradient at Au1 and Au2 is less sure than the known error says. Those of linear gold(I) were 11 to 38% too small, and those of square-planar gold(III) up to 1.9 mm/s off, most of all where the measured one is near zero.", "At Cu1, Cu2, Cu3 and Ag, a coarser mesh of k-points may change the gradient by up to a quarter, or by 0.04 × 10²¹ V/m² where it is small.", "Where the asymmetry is near 1, Vzz's sign and axis say little."]}, "run_times": {"this_property": ["r²SCAN single point with electric field gradients (16 atoms, 720 k-points): 4.5 min on 4 vCPUs (Intel Xeon).", "r²SCAN single point with electric field gradients on a coarser k-mesh as a check (16 atoms, 378 k-points): 2.4 min on 4 vCPUs (Intel Xeon).", "r²SCAN single point (16 atoms, 378 k-points): 34 s on 16 vCPUs (Intel Xeon).", "Together these used 37 vCPU-minutes."]}}